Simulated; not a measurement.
{"formula": "SrCaNiGa", "space_group": "R3m", "property": "plasma frequency and Fermi velocity", "method": {"name": "r²SCAN+rVV10", "program": "The DFT code and BoltzTraP2 26.3.1", "known_error": "In our tests on 28 metals, its plasma frequencies missed the measured ones by 13% in the median and were mostly too high, most of all in the magnets Fe and FeSn, at 1.7 and 2.6 times the measured."}, "notes": ["BoltzTraP2 interpolated the bands from 512 irreducible k-points. The sums over the Fermi surface are at 300 K, without spin–orbit coupling. The plasma frequency is Drude's, unscreened. All electrons are taken to have one mean free path λ, which isn't calculated. Correlations that make electrons heavier are left out."], "values": {"plasma_frequency_eV": 4.14, "rms_fermi_velocity_1e5_m_per_s": 4.73, "resistivity_times_mean_free_path_1e-16_ohm_m2": 14.6, "lowest_plasma_frequency_eV": 3.43, "highest_plasma_frequency_eV": 4.46, "resistivity_times_mean_free_path_along_best_axis_1e-16_ohm_m2": 13.0, "resistivity_times_mean_free_path_along_worst_axis_1e-16_ohm_m2": 19.5}, "structure": {"cell": {"a": 4.169, "c": 23.145}, "sites": [["Sr", "3a", 0, 0, 0], ["Ca", "3a", 0, 0, 0.1726], ["Ni", "3a", 0, 0, 0.4247], ["Ga", "3a", 0, 0, 0.7586]], "relaxed_in": "r²SCAN+rVV10", "starting_structure": "a calculated one from the Alexandria database"}, "ground_state": {"method": "r²SCAN+rVV10", "program": "dft", "energy_above_hull_meV_per_atom": 62, "magnetic_order": "none"}, "notes_on_the_results": {"notes": ["The plasma frequency is 4.46 eV in the ab plane and 3.43 along c, with a root mean square of 4.14. On their own k-mesh, these sums have 0.85 states per eV and atom at the Fermi level.", "The resistivity times λ is 13.0 × 10⁻¹⁶ Ω m² in the ab plane and 19.5 along c, with a harmonic mean of 14.6."]}, "run_times": {"this_property": ["r²SCAN+rVV10 single point with band energies, 2 runs (4 atoms, 400 k-points): 19 s (bands at 80 k-points) and 29 s (bands at 213 k-points) on 4 vCPUs (AMD EPYC).", "r²SCAN+rVV10 single point with band energies, 3 runs (4 atoms, 400 k-points): from 9 s (bands at 512 k-points) to 11 s (bands at 320 k-points) on 16 vCPUs (AMD EPYC), summing to 31 s.", "BoltzTraP2, band interpolation and Boltzmann transport, 3 runs (4 atoms, 4 bands): from 5 s (80 irreducible k-points) to 6 s (512 irreducible k-points) on 4 vCPUs (AMD EPYC), summing to 16 s.", "Together these used 13 vCPU-minutes."]}}